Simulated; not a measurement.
{"material": "amorphous SiO₂/largely crystalline HfO₂ with an oxide layer of 50% Mg and 50% U", "family": "dipole layers between amorphous silica and largely crystalline hafnia", "design": {"dopant": "U", "codopant": "Mg", "share": 50}, "added_cations_1e14_per_cm2": {"Mg": 3.63, "U": 3.63}, "method": "Learned potentials made this structure. NEP89 quenched the two films, and PET-MAD relaxed them, and then, with every mass set to 25 u, melted the middle of the stack at 5000 K, held it at 3200 K for 4.5 ps, cooled it to 1400 K in 9 ps and then to 100 K, and relaxed it. r²SCAN at 500 eV (PAW, Γ point, dipole correction) then relaxed it for up to 12 steps, towards 0.12 eV/Å. Atoms tagged 0 stayed where the potentials put them, and those tagged 2 moved as one body. The undoped stacks' and crystalline oxides' values were calculated beforehand in the DFT code, with the same PAW files. A threshold shift is the vacuum step of a blank, which is the same stack with a layer of HfO₂, less this stack's.", "check_against_measurements": "This method missed its check: for six elements, differences between mean shifts were 0.32 V off, where 0.25 was allowed and predicting no change gives 0.44. That supports a large change's direction, and not its size. The other quantities are unchecked. No measured shift was compared for U.", "limits": "There is no silicon channel, gate metal or fixed charge, and the layer was put at the interface by hand. The potentials have no explicit long-range electrostatics. PET-MAD's energies favour large dipoles more than r²SCAN's do, so it probably exaggerates differences between layers. The slab's free faces can set its gap. The melt's height is fixed by an assumed volume for each oxide, which the added thickness mostly repeats.", "note": "This is one small glass. Its step scatters from glass to glass by 0.6 to 1.2 V, depending on the layer, so only the mean of many is a prediction. A state's shares are as the DFT code divides it among the atoms, and another division would give other shares.", "zero_of_the_shifts": "The blank only adds HfO₂ to HfO₂, which should shift nothing, yet its vacuum step lies 0.26 ± 0.05 V from that of the stack with no layer, for an unknown cause. So the zero of these shifts is unsure by about that much, and those from the blank were mostly more negative than the measured ones.", "threshold_shift_of_all_cells_V": {"mean": -0.366, "standard_error": 0.068, "cells": 126, "mean_from_the_stack_with_no_layer": -0.092}, "r2SCAN": {"vacuum_step_hafnia_less_silica_eV": -2.222, "slab_gap_eV": 0.975, "highest_filled_state_shares": {"O": 0.94, "Si": 0.03, "Hf": 0.0, "Mg": 0.02, "U": 0.0}, "lowest_empty_state_shares": {"O": 0.12, "Si": 0.0, "Hf": 0.01, "Mg": 0.0, "U": 0.87}, "threshold_shift_V": 1.195, "largest_force_left_eV_per_angstrom": 0.274, "dopants": {"Mg": {"effective_coordination_number": 3.92, "oxygen_bond_angstrom": 1.972, "share_of_its_oxygens_on_Si": 0.44, "share_of_its_oxygens_on_Hf": 0.62}, "U": {"effective_coordination_number": 4.27, "oxygen_bond_angstrom": 2.009, "share_of_its_oxygens_on_Si": 0.14, "share_of_its_oxygens_on_Hf": 0.71}}, "Si_O_Si_bridges": 41, "oxygens_on_one_Si": 14, "O_O_bonds": 0}, "structure_from_the_learned_potentials": {"cell_angstrom": [10.5, 10.5, 29.0], "elements": "O Si O Si O O O O O O Si O Si O O O O Si O Si O O O Si O O Si O O O O Si Si Si O O Si O Si O O O O O O O Si Si Si O Si O Si Si O Si O O O O Si O Si Si O O O O O O Si O O Hf O O O O O O O Hf O O Hf O O Hf Hf Hf Hf O O O O O Hf O O O O O Hf O Hf Hf Hf O Hf O Hf Hf O O O Hf O Hf Hf O O O O Hf O O O O O O Hf O O Hf O O Hf O O Hf Hf O O O O Mg U U Mg O O U O O O O O O O U O O O O O Mg Mg O", "tags": "100011000101101101011011100110011111000111001110001001111000010000000100112112122211122211122211212112212121122112112112212212222112221121122211111111111111111111111111", "positions_angstrom": [[1.566, 3.817, 9.498], [8.499, 0.38, 6.364], [6.005, 5.307, 7.956], [9.253, 5.872, 6.899], [7.744, 4.529, 12.295], [6.974, 3.699, 9.824], [2.183, 1.842, 8.145], [8.112, 10.235, 7.807], [0.698, 2.908, 6.225], [6.257, 8.865, 9.017], [9.8, 2.844, 7.072], [9.192, 5.116, 10.163], [1.043, 2.304, 9.224], [5.594, 0.103, 7.338], [4.973, 7.129, 10.623], [10.379, 0.494, 13.819], [1.512, 9.627, 7.814], [6.258, 8.034, 10.396], [10.091, 1.973, 8.408], [8.987, 6.671, 9.766], [4.327, 3.984, 9.69], [7.318, 10.379, 5.352], [6.799, 0.677, 9.961], [2.853, 4.347, 10.404], [6.376, 9.144, 11.606], [7.854, 5.862, 6.067], [1.434, 7.113, 6.05], [0.464, 7.377, 15.204], [2.86, 8.454, 9.753], [1.994, 0.681, 5.784], [9.397, 4.352, 7.438], [9.951, 6.996, 13.988], [10.028, 8.823, 11.494], [4.392, 7.133, 16.297], [1.594, 7.048, 17.634], [2.7, 5.951, 10.289], [5.011, 2.874, 6.149], [5.503, 6.865, 5.849], [4.252, 7.87, 5.857], [7.567, 7.093, 10.398], [10.424, 5.604, 13.323], [8.851, 9.936, 11.111], [9.069, 6.907, 8.163], [4.816, 9.271, 5.141], [10.115, 7.645, 10.406], [2.97, 7.744, 12.291], [8.182, 4.031, 10.839], [2.5, 8.381, 8.205], [2.096, 2.129, 6.54], [8.59, 2.023, 6.342], [3.358, 7.307, 10.833], [5.71, 4.23, 5.568], [5.738, 3.947, 8.833], [1.575, 6.544, 16.073], [6.613, 2.576, 17.308], [7.286, 10.467, 11.394], [3.124, 0.31, 18.131], [1.685, 7.072, 7.669], [0.053, 6.23, 5.931], [9.991, 10.393, 6.058], [1.025, 9.971, 6.284], [3.051, 6.806, 15.418], [6.66, 10.376, 8.52], [6.28, 5.552, 6.355], [3.852, 8.416, 7.324], [5.303, 1.534, 5.267], [3.381, 3.003, 6.115], [5.571, 2.79, 7.694], [1.128, 8.597, 5.455], [0.911, 1.628, 10.687], [5.718, 0.02, 5.715], [2.946, 6.941, 5.364], [8.131, 7.917, 20.301], [9.946, 1.385, 19.563], [6.478, 9.238, 22.039], [8.198, 6.622, 18.17], [6.017, 8.012, 18.912], [6.476, 3.992, 22.04], [4.727, 5.556, 20.222], [8.229, 3.666, 23.851], [8.228, 8.917, 23.852], [4.726, 5.106, 22.334], [3.074, 8.298, 19.303], [1.309, 0.021, 20.136], [9.901, 6.279, 19.682], [9.977, 9.24, 22.036], [1.235, 1.223, 23.799], [8.227, 10.354, 22.326], [8.656, 4.454, 14.048], [2.861, 0.52, 15.855], [1.365, 9.173, 18.383], [9.98, 1.265, 21.845], [4.729, 1.223, 23.798], [2.975, 3.993, 22.041], [10.326, 8.131, 19.122], [1.245, 2.469, 19.368], [4.729, 10.353, 22.327], [4.72, 0.112, 20.238], [1.226, 3.663, 23.859], [0.777, 9.785, 11.624], [4.72, 2.516, 19.32], [6.478, 6.516, 21.849], [2.977, 7.769, 23.431], [8.257, 5.174, 20.255], [2.977, 2.516, 23.426], [1.131, 3.577, 17.463], [9.978, 2.519, 23.427], [1.277, 4.938, 15.942], [8.379, 3.909, 17.957], [1.223, 8.916, 23.853], [1.227, 5.104, 22.334], [6.477, 1.426, 19.617], [5.017, 0.746, 15.421], [2.98, 1.27, 21.839], [8.173, 2.539, 19.602], [2.978, 6.235, 19.403], [4.723, 3.664, 23.855], [4.671, 9.396, 18.52], [2.948, 1.474, 19.769], [9.981, 3.988, 22.04], [8.22, 1.226, 23.796], [1.239, 5.597, 20.228], [1.234, 6.476, 23.803], [1.226, 10.356, 22.326], [8.22, 0.087, 20.159], [2.982, 6.519, 21.846], [2.976, 9.244, 22.044], [9.977, 6.515, 21.849], [8.229, 6.475, 23.804], [10.008, 10.423, 18.196], [6.612, 6.35, 19.783], [6.476, 1.266, 21.84], [4.729, 8.913, 23.852], [6.478, 7.767, 23.431], [4.208, 6.258, 17.7], [8.574, 0.903, 15.649], [9.978, 7.772, 23.428], [5.761, 6.518, 15.783], [6.412, 0.012, 18.208], [6.476, 2.518, 23.424], [8.229, 5.105, 22.331], [4.728, 6.473, 23.808], [8.489, 6.532, 14.502], [3.966, 3.032, 16.253], [2.675, 0.202, 14.038], [7.632, 6.608, 16.224], [6.816, 1.28, 15.215], [8.208, 8.889, 18.612], [10.4, 0.756, 16.355], [6.421, 4.774, 18.442], [9.804, 2.432, 17.636], [10.035, 1.367, 12.266], [4.312, 8.749, 16.629], [1.371, 9.788, 16.488], [9.74, 8.207, 12.963], [7.496, 0.838, 12.73], [8.094, 8.838, 16.764], [1.518, 1.98, 16.257], [2.61, 3.884, 11.919], [4.899, 3.964, 17.509], [9.026, 2.607, 11.039], [2.842, 4.303, 18.363], [10.177, 4.807, 18.307], [7.074, 3.033, 14.44], [8.301, 4.568, 16.109], [1.328, 4.296, 13.242], [2.293, 9.408, 12.749], [10.143, 3.126, 13.545]]}, "structure_after_r2SCAN": {"cell_angstrom": [10.5, 10.5, 29.0], "elements": "O Si O Si O O O O O O Si O Si O O O O Si O Si O O O Si O O Si O O O O Si Si Si O O Si O Si O O O O O O O Si Si Si O Si O Si Si O Si O O O O Si O Si Si O O O O O O Si O O Hf O O O O O O O Hf O O Hf O O Hf Hf Hf Hf O O O O O Hf O O O O O Hf O Hf Hf Hf O Hf O Hf Hf O O O Hf O Hf Hf O O O O Hf O O O O O O Hf O O Hf O O Hf O O Hf Hf O O O O Mg U U Mg O O U O O O O O O O U O O O O O Mg Mg O", "tags": "100011000101101101011011100110011111000111001110001001111000010000000100112112122211122211122211212112212121122112112112212212222112221121122211111111111111111111111111", "positions_angstrom": [[1.598, 3.869, 9.496], [8.499, 0.38, 6.364], [6.005, 5.307, 7.956], [9.253, 5.872, 6.899], [7.717, 4.496, 12.158], [7.026, 3.644, 9.734], [2.183, 1.842, 8.145], [8.112, 10.235, 7.807], [0.698, 2.908, 6.225], [6.302, 8.847, 9.004], [9.8, 2.844, 7.072], [9.253, 5.083, 10.112], [1.058, 2.374, 9.171], [5.594, 0.103, 7.338], [5.04, 7.085, 10.56], [10.27, 0.338, 13.726], [1.512, 9.627, 7.814], [6.326, 8.0, 10.369], [10.091, 1.973, 8.408], [9.047, 6.642, 9.745], [4.354, 4.016, 9.713], [7.318, 10.379, 5.352], [6.779, 0.674, 9.963], [2.888, 4.354, 10.445], [6.434, 9.107, 11.582], [7.854, 5.862, 6.067], [1.434, 7.113, 6.05], [0.646, 7.34, 14.817], [2.889, 8.452, 9.754], [1.994, 0.681, 5.784], [9.397, 4.352, 7.438], [10.072, 6.91, 13.663], [10.069, 8.837, 11.331], [4.697, 7.005, 15.755], [1.926, 7.077, 17.108], [2.718, 5.966, 10.441], [5.011, 2.874, 6.149], [5.503, 6.865, 5.849], [4.252, 7.87, 5.857], [7.65, 7.082, 10.418], [10.515, 5.501, 13.021], [8.894, 9.967, 11.012], [9.069, 6.907, 8.163], [4.816, 9.271, 5.141], [10.21, 7.643, 10.281], [3.173, 7.958, 12.262], [8.23, 3.98, 10.738], [2.5, 8.381, 8.205], [2.096, 2.129, 6.54], [8.59, 2.023, 6.342], [3.45, 7.33, 10.841], [5.71, 4.23, 5.568], [5.738, 3.947, 8.833], [1.844, 6.548, 15.569], [6.725, 2.557, 16.992], [7.322, 10.442, 11.35], [3.452, 0.398, 17.476], [1.685, 7.072, 7.669], [0.053, 6.23, 5.931], [9.991, 10.393, 6.058], [1.025, 9.971, 6.284], [3.321, 6.783, 14.93], [6.66, 10.376, 8.52], [6.28, 5.552, 6.355], [3.852, 8.416, 7.324], [5.303, 1.534, 5.267], [3.381, 3.003, 6.115], [5.571, 2.79, 7.694], [1.128, 8.597, 5.455], [1.026, 1.664, 10.631], [5.718, 0.02, 5.715], [2.946, 6.941, 5.364], [8.507, 7.922, 19.748], [10.248, 1.424, 19.016], [6.762, 9.283, 21.457], [8.338, 6.725, 17.643], [6.3, 8.212, 18.555], [6.76, 4.036, 21.459], [4.986, 5.63, 19.681], [8.512, 3.71, 23.27], [8.512, 8.961, 23.27], [5.01, 5.15, 21.752], [3.343, 8.423, 18.681], [1.575, 0.059, 19.526], [10.162, 6.435, 19.149], [10.261, 9.284, 21.454], [1.518, 1.268, 23.217], [8.51, 10.399, 21.744], [8.721, 4.359, 13.826], [3.033, 0.893, 15.23], [1.641, 9.261, 17.736], [10.264, 1.309, 21.263], [5.012, 1.268, 23.216], [3.258, 4.037, 21.459], [10.575, 8.2, 18.38], [1.58, 2.541, 18.851], [5.012, 10.398, 21.745], [5.019, 0.162, 19.611], [1.509, 3.708, 23.277], [0.807, 9.83, 11.45], [4.922, 2.642, 18.839], [6.761, 6.56, 21.267], [3.26, 7.814, 22.849], [8.539, 5.217, 19.645], [3.26, 2.561, 22.844], [1.351, 3.696, 17.045], [10.261, 2.563, 22.845], [1.573, 4.933, 15.375], [8.638, 4.014, 17.683], [1.507, 8.961, 23.271], [1.511, 5.148, 21.752], [6.671, 1.502, 18.984], [5.13, 0.708, 14.793], [3.264, 1.314, 21.257], [8.402, 2.543, 19.175], [3.249, 6.357, 18.899], [5.007, 3.708, 23.273], [4.939, 9.432, 17.823], [3.26, 1.479, 19.192], [10.264, 4.033, 21.458], [8.504, 1.271, 23.214], [1.498, 5.685, 19.659], [1.517, 6.52, 23.221], [1.51, 10.4, 21.744], [8.495, 0.085, 19.532], [3.266, 6.564, 21.265], [3.26, 9.288, 21.462], [10.261, 6.56, 21.267], [8.513, 6.52, 23.222], [10.3, 10.511, 17.582], [6.851, 6.458, 19.224], [6.759, 1.31, 21.258], [5.012, 8.958, 23.27], [6.762, 7.812, 22.849], [4.561, 6.381, 17.28], [8.705, 1.194, 15.536], [10.261, 7.816, 22.846], [5.887, 6.009, 15.311], [6.66, 0.088, 17.502], [6.759, 2.563, 22.842], [8.513, 5.15, 21.75], [5.011, 6.517, 23.226], [8.611, 6.46, 14.174], [4.154, 2.941, 15.829], [2.559, 0.718, 13.413], [7.714, 6.534, 15.808], [6.969, 1.114, 14.991], [8.469, 8.995, 18.033], [10.61, 0.778, 15.732], [6.642, 4.819, 17.964], [10.068, 2.586, 17.307], [10.231, 1.316, 12.158], [4.953, 8.592, 15.988], [1.741, 9.935, 15.866], [9.786, 8.196, 12.768], [7.534, 0.754, 12.721], [8.272, 8.88, 16.176], [1.601, 2.169, 15.749], [2.68, 3.811, 11.932], [5.146, 4.035, 16.964], [9.07, 2.573, 11.015], [3.142, 4.446, 17.78], [10.423, 5.008, 17.728], [7.141, 2.93, 14.287], [8.405, 4.554, 15.828], [1.467, 4.237, 13.33], [2.542, 9.706, 12.247], [10.246, 3.001, 13.474]]}, "run_times": ["melt and quench of 2 cells with the learned potential PET-MAD, 64 runs (168 atoms): 2,465 to 4,937 s each on 4 vCPUs (AMD EPYC, Intel Xeon).", "r²SCAN relaxation, 128 runs (168 atoms): 427 to 2,432 s each on 16 vCPUs (AMD EPYC, Intel Xeon).", "HSE06 single point, 4 runs (168 atoms): 837 to 1,033 s each on 16 vCPUs (AMD EPYC)."]}